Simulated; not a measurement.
{"formula": "CaTiO3", "space_group": "P4mm", "property": "refractive index and optical absorption", "method": {"name": "r²SCAN by independent particles, moved to HSE06's gap, without excitons, local fields, phonons or spin–orbit coupling", "program": "dft", "known_error": "In our tests on 54 crystals with direct gaps over 1.2 eV, it missed the refractive index measured below the gap by 3% on average, while Abbe numbers were about a quarter too high, and absorption near the edge was often only half the measured."}, "notes": ["The onsets share the error of HSE06's gap. In our tests on 25 oxides of early transition metals to which it gave 2 to 4 eV, HSE06 missed the measured gap, mostly an edge of absorption, by 0.4 eV on average, and was usually too wide.", "Coordinates of k are in the reciprocal axes of the conventional cell.", "The remaining notes are on the crystal's structure and ground state.", "The gap in r²SCAN is typically 20 to 30% too narrow, by our tests."], "structure": {"cell": {"a": 3.818, "c": 4.024}, "sites": [["Ca", "1a", 0, 0, 0], ["Ti", "1b", 0.5, 0.5, 0.4465], ["O", "1b", 0.5, 0.5, 0.8925], ["O", "2c", 0.5, 0, 0.3749]], "relaxed_in": "r²SCAN", "starting_structure": "a calculated one from the Open Quantum Materials Database"}, "values": {"refractive_index_at_long_wavelengths": 2.12, "electronic_permittivity": 4.51, "refractive_index_at_589_nm": 2.19, "refractive_index_at_589_nm_by_polarisation": {"across c": 2.2, "along c": 2.17}, "birefringence_at_long_wavelengths": 0.021, "birefringence_at_589_nm": 0.031, "abbe_number": 25, "onset_of_direct_absorption_at_1_per_μm_eV": 4.48, "onset_above_band_gap_eV": 0.72, "onset_of_direct_absorption_at_10_per_μm_eV": 4.52, "direct_absorption_at_589_nm_per_μm": 0, "efficiency_of_an_ideal_solar_cell_0.5_μm_thick_by_direct_absorption_percent": 0.0}, "measured": ["Measured on CaTiO3 (perovskite, Pnma): electronic permittivity 6.3.", "Measured on CaTiO3 (Pnma): electronic permittivity 6 (300 K).", "Measured on CaTiO3 (perovskite, Pnma): refractive index 2.34 (natural mineral).", "Measured on CaTiO3 (Pnma): refractive index 2.35 (average index).", "Measured on CaTiO3 (perovskite, orthorhombic, Pnma): refractive index 2.38 (at 589 nm).", "Measured on CaTiO3 (perovskite, orthorhombic, Pnma): refractive index 2.3 (single crystal, at 589 nm, mean refractive index).", "Measured on CaTiO3 (perovskite, Pnma): refractive index 2.34 (mean index).", "Measured on CaTiO3 (perovskite, Pnma): refractive index 2.38 (at 589 nm, single value).", "Measured on CaTiO3 (perovskite, Pnma): refractive index 2.38 (at 589 nm, mean index).", "Measured on CaTiO3 (perovskite, Pnma): size of the birefringence 0.017 (at 589 nm).", "Measured on CaTiO3 (perovskite, orthorhombic, Pnma): size of the birefringence 0.002 (single crystal, at 589 nm)."], "ground_state": {"method": "r²SCAN", "program": "dft", "energy_above_hull_meV_per_atom": 55, "magnetic_order": "none"}, "notes_on_the_results": {"notes": ["Every transition is moved up by 1.18 eV, which makes the least direct gap 4.48 eV, as in HSE06. The band gap in HSE06 is 3.76 eV, and without phonons nothing is absorbed between the two.", "The transition across r²SCAN's least direct gap, at a point near k = (0, 0, 0.28), is allowed: its Kane energy 2|p|²/m is 2.43 eV, as a mean over polarisations (3.7 across c and 0.00 along c). That is summed over the 2 transitions within about 0.03 eV of the lowest.", "Some polarisation reaches 1 per μm at 4.48 eV, and at 5.28 eV all of them do, a spread of 0.80 eV. By axis, it is first reached at 4.48 eV across c and 5.28 eV along c.", "Up to 11 eV, the mean ε₂, smoothed by 0.1 eV, has peaks of 12 at 6.2 eV and 5.9 at 9.6 eV.", "The remaining notes are on the crystal's structure and ground state.", "The crystal lies 55 meV per atom above another structure of this formula, a measured one (COD 1567488) in space group Pnma."]}, "run_times": {"this_property": ["HSE06 single point with band energies (5 atoms, 216 k-points, bands at 5 k-points): 10 s on 16 vCPUs (AMD EPYC).", "r²SCAN single point with independent-particle optics (5 atoms, 288 k-points, 144-point k-mesh for the optics, 45 bands, k·p interpolation between the k-points): 18 s on 4 vCPUs (AMD EPYC).", "r²SCAN single point with independent-particle optics (5 atoms, 288 k-points, 1 k-point for the optics, 19 empty bands): 7 s on 4 vCPUs (AMD EPYC).", "Together these used 4.3 vCPU-minutes."]}}